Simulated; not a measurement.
{"formula": "Ca3Mg", "space_group": "P4/mmm", "property": "plasma frequency and Fermi velocity", "method": {"name": "r²SCAN", "program": "The DFT code and BoltzTraP2 26.3.1", "known_error": "In our tests on 28 metals, its plasma frequencies missed the measured ones by 13% in the median and were mostly too high, most of all in the magnets Fe and FeSn, at 1.7 and 2.6 times the measured."}, "notes": ["BoltzTraP2 interpolated the bands from 855 irreducible k-points. The sums over the Fermi surface are at 300 K, without spin–orbit coupling. The plasma frequency is Drude's, unscreened. All electrons are taken to have one mean free path λ, which isn't calculated. Correlations that make electrons heavier are left out."], "structure": {"cell": {"a": 3.967, "c": 9.502}, "sites": [["Ca", "1a", 0, 0, 0], ["Ca", "2h", 0.5, 0.5, 0.2913], ["Mg", "1b", 0, 0, 0.5]], "relaxed_in": "r²SCAN", "starting_structure": "a calculated one from the Alexandria database"}, "values": {"plasma_frequency_eV": 4.57, "rms_fermi_velocity_1e5_m_per_s": 5.53, "resistivity_times_mean_free_path_1e-16_ohm_m2": 14.4, "lowest_plasma_frequency_eV": 4.44, "highest_plasma_frequency_eV": 4.81, "resistivity_times_mean_free_path_along_best_axis_1e-16_ohm_m2": 12.9, "resistivity_times_mean_free_path_along_worst_axis_1e-16_ohm_m2": 15.3}, "ground_state": {"method": "r²SCAN", "program": "dft", "energy_above_hull_meV_per_atom": 15, "magnetic_order": "none"}, "notes_on_the_results": {"notes": ["The plasma frequency is 4.44 eV in the ab plane and 4.81 along c, with a root mean square of 4.57. On their own k-mesh, these sums have 0.98 states per eV and atom at the Fermi level.", "The resistivity times λ is 15.3 × 10⁻¹⁶ Ω m² in the ab plane and 12.9 along c, with a harmonic mean of 14.4."]}, "run_times": {"this_property": ["r²SCAN single point with band energies, 6 runs (4 atoms, 294 k-points): from 10 s (bands at 60 k-points) to 14 s (bands at 320 k-points) on 4 vCPUs (AMD EPYC), summing to 73 s.", "r²SCAN single point with band energies (4 atoms, 294 k-points, bands at 855 k-points): 8 s on 16 vCPUs (AMD EPYC).", "BoltzTraP2, band interpolation and Boltzmann transport, 4 runs (4 atoms, 5 bands): from 5 s (60 irreducible k-points) to 9 s (855 irreducible k-points) on 4 vCPUs (AMD EPYC), summing to 24 s.", "Together these used 8.6 vCPU-minutes."]}}